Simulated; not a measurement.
{"formula": "BaSe", "space_group": "Fm-3m", "property": "a U for most anions' p and metals' d shells, and the gap", "method": {"name": "ACBN0, starting from the crystal as relaxed in r²SCAN+rVV10", "program": "Octopus 16.4; Quantum ESPRESSO 7.5", "run_in": "PBEsol+U by ACBN0", "as_run": ["Octopus calculated a U, less its J, for each shell below, from its own orbitals and occupations by ACBN0, self-consistently in PBEsol, without spin or spin–orbit coupling and with no atom moved."], "by_quantity": ["band gap: PBEsol with ACBN0's U's"], "in_general": "ACBN0 gives most anions' p shells and most metals' filled or filling d shells a U, from their Hartree–Fock energy, self-consistently in PBEsol without spin–orbit coupling. Its orbitals aren't orthogonalised, which can change gaps by 1 eV. A magnet starts from its ground state's order, and its orbitals' states aren't searched. On 67 crystals, four magnetic, our tests missed measured gaps by 0.5 eV on average, and by up to 2.4. Octopus calculates the U's and the bands, and Quantum ESPRESSO checks the gap with the same U's. Our own scripts read the gaps from them."}, "notes": ["Octopus calculated a U, less its J, for each shell below, from its own orbitals and occupations by ACBN0, self-consistently in PBEsol, without spin or spin–orbit coupling and with no atom moved.", "Hubbard U: Se 4p 4.26 eV. No other shell gets one. A state counts towards a U by its share on that shell, so the U is smaller, often by half, where the shell's band mixes with another.", "The band edges were sought on the k-mesh, and at the ground state's own edges and nearest valleys."], "structure": {"cell": {"a": 6.608}, "sites": [["Ba", "4a", 0, 0, 0], ["Se", "4b", 0.5, 0.5, 0.5]], "relaxed_in": "r²SCAN+rVV10", "starting_structure": "a measured one from the Crystallography Open Database"}, "values": {"band_gap_by_ACBN0_in_eV": 3.15, "mean_U_of_the_most_electronegative_anion's_p_shell_by_ACBN0_in_eV": 4.3}, "notes_on_the_results": {"notes": ["Band gap: those U's give 3.15 eV (Quantum ESPRESSO, which checks it, gives 3.15 eV). It is indirect, and the least direct one is 3.48 eV. In plain PBEsol, on the same structure, the gap is 1.82 eV."]}, "run_times": {"this_calculation": ["Octopus, PBEsol ACBN0 self-consistent DFT+U ground state with a second run without U (2 atoms, 4×4×4 k-mesh, 28×28×28 real-space grid): 2.0 min on 16 vCPUs (AMD EPYC)."]}}